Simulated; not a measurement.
{"formula": "Sc3Zn3Ga", "space_group": "Imm2", "property": "magnetic moments under pressure", "method": {"name": "r²SCAN, from cells of slightly less and more volume with the shape and atoms relaxed, at 0 K", "program": "dft", "known_error": "In our tests of r²SCAN on three strongly magnetic metals, the net moment's fall with pressure was within 12% of the measured one in two of them, but three times too small in YFe₂, and in 29 crystals whose d ln m/d ln V was 1 or more, another meta-GGA found no magnetic order in half, and typically differed by a factor of two in the rest."}, "caution": "Some of these results are doubtful; see the notes after them.", "values": {"log_moment_slope_with_log_volume": -1.07, "hydrostatic_bulk_modulus_GPa": 80.5}, "structure": {"cell": {"a": 3.31, "b": 4.248, "c": 18.274}, "sites": [["Sc", "2a", 0, 0, 0], ["Sc", "2a", 0, 0, 0.3932], ["Sc", "2b", 0, 0.5, 0.1976], ["Zn", "2a", 0, 0, 0.5545], ["Zn", "2a", 0, 0, 0.8387], ["Zn", "2b", 0, 0.5, 0.7657], ["Ga", "2b", 0, 0.5, 0.6305]], "relaxed_in": "r²SCAN", "starting_structure": "a calculated one from the Alexandria database"}, "ground_state": {"method": "r²SCAN", "program": "dft", "energy_above_hull_meV_per_atom": 58, "magnetic_order": "antiferromagnetic", "kind_of_order_is_decided_in_this_method": false}, "notes_on_the_results": {"notes": ["With 2% less and more volume (steps of 0.02 in ln V), and the shape and atoms relaxed, in the same magnetic order, the pressure changes by +1.67 and −1.55 GPa, which is a bulk modulus of 80.5 GPa. Each 1% of volume changes a by 0.50%, b by 0.25% and c by 0.26%.", "The integral of the spin density's size, which is 0.16 μB per atom, changes by +2.59% when squeezed and by −1.70% when stretched, so d ln m/d ln V is −1.07.", "Its elastic constants didn't settle whether the structure is mechanically stable, and these results are for it with its symmetry kept.", "The remaining notes are on the crystal's structure and ground state.", "The magnetic order is undecided, since the lowest states are too close to rank with confidence. DFT often gives a metal weak moments that the real one lacks, so this one's may not be real."]}, "run_times": {"this_property": ["r²SCAN relaxation in a fixed cell, 8 runs (14 atoms, 352 k-points, spin-polarised): from 3.4 min to 5.7 min (both of those: 3 steps) on 16 vCPUs (Intel Xeon), summing to 32 min."]}}